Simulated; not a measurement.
{"formula": "CaIrAl2", "space_group": "Cmcm", "property": "orbital make-up of the electronic states", "method": {"name": "r²SCAN, with Löwdin's projections of the states", "program": "our DFT code", "known_error": "In our tests on 61 crystals, our DFT code and VASP agreed within 0.05 eV on a centre and 1 point on a share nine times in ten, but another choice of orbitals often changes a share by 10 to 60% of itself, and typically moves a centre by 0.1 eV, or by 0.3 for an early metal's d and 0.7 for a metal's p."}, "notes": ["Our DFT code projects the states on free atoms' orbitals, made orthogonal by Löwdin's method, and our own script averages over energy, so counts and shares are approximate.", "A shell's centre is the mean energy of the middle 80% of its filled states, over all its element's atoms, and its marks are the means around their 10% and 90% points. Its count includes its share of the bonds, so a formally empty shell has one too.", "Energies are from the Fermi level, and states are counted down to −12 eV, or −17 for Al 3p. A shell may have gaps between its marks, so its centre is a mean and needn't be a level. Weight in a distant band can pull a mark far out, and the centre too.", "Densities of states are of both spins, and are converged to about 5%, except beside narrow peaks and in dips. Those at the Fermi level are averaged over about 0.1 eV, so beside a steep edge they take in its tail.", "The rest of the states lies in shells that aren't named, such as most elements' outer s, or in no orbital, as between the atoms. Most metals' empty p shells aren't projected on, so their neighbours' counts and shares take in part of that weight.", "The empty d shell of Ca is projected on for the shares, and not for the counts.", "The d shell of Ca is wide enough to take in part of the neighbours' states, so its weight at the Fermi level can be too high.", "These states are calculated without spin–orbit coupling, which would split Ir 5d."], "caution": "The crystal's structure or ground state is in some doubt; see the notes after the results.", "structure": {"cell": {"a": 4.18, "b": 10.705, "c": 7.202}, "sites": [["Ca", "4c", 0, 0.0554, 0.25], ["Ir", "4c", 0, 0.7837, 0.25], ["Al", "8f", 0, 0.3253, 0.06]], "relaxed_in": "r²SCAN", "starting_structure": "a calculated one from the Alexandria database"}, "values": {"filled_shells": {"Ir 5d": {"electrons_per_atom": 8.4, "centre_eV": -2.87, "lower_mark_eV": -4.6, "upper_mark_eV": -1.4}, "Al 3p": {"electrons_per_atom": 2.3, "centre_eV": -3.02, "lower_mark_eV": -6.6, "upper_mark_eV": -0.5}}, "states_at_the_fermi_level_per_eV_per_atom": 0.43, "mean_states_per_eV_per_atom_in_ranges_from_the_fermi_level": {"−1.5 to 0 eV": 0.5, "−0.3 to 0 eV": 0.39, "0 to 0.3 eV": 0.47, "0 to 1.5 eV": 0.38}, "shares_at_the_fermi_level_percent": {"Al 3p": 48, "Ir 5d": 21, "Ca 3d": 17, "the rest": 14}, "states_at_the_fermi_level_per_eV_per_atom_of_its_element": {"Ca 3d": 0.29, "Ir 5d": 0.35, "Al 3p": 0.41}}, "ground_state": {"method": "r²SCAN", "program": "our DFT code", "energy_above_hull_meV_per_atom": 22, "magnetic_order": "none"}, "notes_on_the_results": {"notes": ["Within 1.5 eV of the Fermi level the density of states, per eV and atom and averaged over about 0.1 eV, is highest (0.70) at −0.65 eV. It stays above half of that from −1.48 to +1.08 eV. Within 1.5 eV of the Fermi level it is lowest (0.25) at the upper end of that range.", "The remaining notes are on the crystal's structure and ground state.", "The crystal lies 22 meV per atom above another structure of this formula, one built by analogy with a form of CaIrGa₂, in space group Pnma."]}, "run_times": {"this_property": ["Our DFT code, r²SCAN single point with density of states, 2 runs (8 atoms, 405 k-points, 2,601-point k-mesh for the density of states): 17 to 18 s each on 16 vCPUs (AMD EPYC).", "Of these, the runs added for the analysis of the shells (methods run: r²SCAN) used 4.8 vCPU-minutes.", "Of these, the runs added for the analysis of the Fermi level (methods run: r²SCAN) used 4.5 vCPU-minutes.", "A calculation may also rest on runs that weren't added for it."]}}